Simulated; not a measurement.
{"formula": "Ag2Zn8Al", "space_group": "C2/m", "property": "relaxed structure and formation energy", "method": {"name": "r²SCAN", "program": "dft", "known_error": "On alloys and other crystals with few anions or none in our tests, it missed measured formation enthalpies by 0.05 eV per atom and volumes by 1.5% on average. Its competing phases and elements may have used any of our builds. Put on one zero, their energies agreed within 0.13 meV per atom in nine of ten, but about one magnetic run in fifty ended in another state."}, "notes": ["The hull is built from a list of measured and predicted phases of these elements, in the same method. Most of those were relaxed by a learned potential and then loosely by DFT, which in a few left the potential's cell as it was.", "In our tests the cohesive energies of 22 transition metals missed by 0.4 eV per atom on average, and a compound carries its elements' errors in proportion.", "The states at the Fermi level are averaged over about 0.1 eV.", "A label such as Zn1 counts that element's sites, in the structure's order.", "The formation energy is relative to fcc Ag, hcp Zn and fcc Al.", "Our list of phases has no other structure of this formula, so none was compared."], "structure": {"cell": {"a": 13.944, "b": 3.875, "c": 6.256, "beta": 103.95}, "sites": [["Ag", "4i", 0.2756, 0, 0.3549], ["Zn", "4i", 0.0881, 0, 0.451], ["Zn", "4i", 0.178, 0, 0.9086], ["Zn", "4i", 0.3639, 0, 0.8241], ["Zn", "4i", 0.4599, 0, 0.2736], ["Al", "2a", 0, 0, 0]], "relaxed_in": "r²SCAN", "before_relaxation": {"source": "a calculated one from the Alexandria database", "space_group": "C2/m", "cell": {"a": 13.859, "b": 3.772, "c": 6.797, "beta": 100.73}, "sites": [["Ag", "4i", 0.2746, 0, 0.3511], ["Zn", "4i", 0.0897, 0, 0.4615], ["Zn", "4i", 0.1796, 0, 0.9179], ["Zn", "4i", 0.3638, 0, 0.8073], ["Zn", "4i", 0.4594, 0, 0.2739], ["Al", "2a", 0, 0, 0]]}}, "values": {"formation_energy_eV_per_atom": 0.017, "energy_above_hull_meV_per_atom": 48, "cohesive_energy_eV_per_atom": 1.9, "band_gap_eV": 0.0, "states_at_fermi_level_per_eV_per_atom": 0.28, "unenhanced_sommerfeld_coefficient_mJ_per_K2_per_mol_of_atoms": 0.66, "density_g_per_cm3": 7.75, "volume_Å3_per_atom": 14.91, "magnetic_order": "none", "dimensions_of_bonding": 3, "is_polar": false, "nearest_neighbours_Å": {"Zn–Zn": 2.67, "Zn–Al": 2.68, "Ag–Zn": 2.72}, "neighbours": {"Ag": "10 Zn at 2.72 to 2.90 Å and 2 Ag at 2.86 Å [cuboctahedron]", "Zn1": "8 Zn at 2.67 to 2.83 Å, 3 Ag (2 at 2.78 and 1 at 2.82 Å) and 1 Al at 2.79 Å [cuboctahedron]", "Zn2": "1 Al at 2.68 Å, 8 Zn (2 at 2.71, 3 at 2.77 and 3 at 2.83 Å) and 3 Ag (2 at 2.72 and 1 at 2.80 Å) [cuboctahedron]", "Zn3": "7 Zn at 2.67 to 2.81 Å, 2 Al at 2.75 Å and 3 Ag (2 at 2.78 and 1 at 2.90 Å) [cuboctahedron]", "Zn4": "9 Zn at 2.67 to 2.81 Å, 2 Al at 2.73 Å and 1 Ag at 2.74 Å [cuboctahedron]", "Al": "12 Zn at 2.68 to 2.79 Å [cuboctahedron]"}, "shortest_distances_of_other_pairs_Å": {"Al–Al": 3.88, "Ag–Al": 3.95}, "lowest_mixture_of_other_formulas": [{"formula": "AgZn5", "space_group": "P-62m", "share_of_atoms": 0.727, "formation_energy_eV_per_atom": -0.032, "structure_is_from": "OQMD"}, {"formula": "AgZn2", "space_group": "Fd-3m", "share_of_atoms": 0.182, "formation_energy_eV_per_atom": -0.048, "structure_is_by_analogy": true}, {"formula": "Al", "share_of_atoms": 0.091}], "energy_above_that_mixture_meV_per_atom": 48}, "notes_on_the_results": {"notes": ["DFT reaches this structure both by itself and after a learned potential has taken the relaxation's first steps. No distortion of lower symmetry was looked for, except any that an order of spins or orbitals brings, so the crystal may be unstable against one.", "No lower state came from starting with parallel spins."]}, "run_times": {"relaxation_and_ground_state": ["The learned potential PET-MAD, first guess at the structure, which DFT may not use (11 atoms): 13 s on 4 vCPUs (AMD EPYC).", "r²SCAN single point, 3 runs (11 atoms): from 14 s (60 k-points, spin-polarised) to 19 s (225 k-points, light settings) on 4 vCPUs (AMD EPYC), summing to 52 s.", "r²SCAN single point, 3 runs (11 atoms): from 8 s (225 k-points, spin-polarised, light settings) to 12 s (600 k-points) on 16 vCPUs (AMD EPYC), summing to 28 s.", "r²SCAN relaxation, 5 runs (11 atoms): from 11 s (120 k-points, 4 steps) to 20 s (600 k-points, 4 steps) on 16 vCPUs (AMD EPYC), summing to 74 s.", "r²SCAN single point with band energies (11 atoms, 315 k-points, bands at 372 k-points): 15 s on 16 vCPUs (AMD EPYC).", "Together these used 36 vCPU-minutes."]}}